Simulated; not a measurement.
{"formula": "BaCu2GeSe4", "space_group": "P3_121", "property": "spin–orbit splittings at the band edges", "method": {"name": "r²SCAN with spin–orbit coupling", "program": "dft", "known_error": "In our tests on 11 semiconductors with no atom heavier than tellurium, r²SCAN's split-off energies were typically 5% under the measured ones (in Carrier and Wei, arXiv:cond-mat/0403409), while its gaps are usually too narrow, and its spin splittings have had only one test against measurement (Sakano et al., arXiv:1205.3005)."}, "notes": ["The bands, and so the gap, were made self-consistent with spin–orbit coupling, with no atom moved.", "Coordinates of k are in the reciprocal axes of the conventional cell.", "The remaining notes are on the crystal's structure and ground state.", "r²SCAN+rVV10 puts Cu's and Ag's filled d levels too high, so such a compound's gap is typically 0.6 to 1.1 eV too narrow, and can close."], "caution": "Some of these results are doubtful; see the notes after them.", "values": {"r²SCAN_gap_without_the_coupling_eV": 0.88, "r²SCAN_gap_with_the_coupling_eV": 0.84, "valence_top_at": "near k = (0, 0, 0.08)", "conduction_bottom_at": "Γ", "valence_spin_splitting_meV": 16, "valence_spin_splitting_coefficient_α_eV_Å": 0.25, "conduction_spin_splitting_meV": 0, "conduction_spin_splitting_coefficient_α_eV_Å": 0.09}, "measured": ["The measured band gap is 2.03 eV, at room temperature, by optical absorption, on a film, taken here to be of the form with space group P3_121 (Kim et al., Journal of Materials Chemistry A, 2021).", "A measured gap includes the effects of vibrations and of spin–orbit coupling, which usually narrow it, and an optical one is lower again by the exciton's binding. Where the gap is indirect, a value that isn't said to be direct or indirect may be the lowest direct gap.", "Measured: band gap 1.88 eV (powder).", "Measured: optical gap 1.91 eV (at an unstated temperature)."], "structure": {"cell": {"a": 6.493, "c": 16.159}, "sites": [["Ba", "3a", 0.4508, 0, "1/3"], ["Cu", "6c", 0.0752, 0.4289, 0.4217], ["Ge", "3b", 0.2866, 0, "5/6"], ["Se", "6c", 0.0372, 0.5317, 0.0517], ["Se", "6c", 0.1054, 0.7706, 0.4965]], "relaxed_in": "r²SCAN+rVV10", "starting_structure": "a calculated one from the Materials Project"}, "ground_state": {"method": "r²SCAN+rVV10", "program": "dft", "energy_above_hull_meV_per_atom": 10, "magnetic_order": "none"}, "notes_on_the_results": {"notes": ["r²SCAN's gap with the coupling, 0.84 eV, is well under HSE06's with spin–orbit coupling, 1.63, which can make the spin splittings many times too large.", "Without the coupling, neither edge is a threefold level that lies clear of the other bands, so no split-off energy is given.", "Spins at the valence edge: the band's two branches lie 16 meV apart. The edge lies 0.032 Å⁻¹ from Γ, where time reversal makes them meet, and 4.4 meV higher than the band there. Near Γ they part by 2αk, with a linear coefficient α of 0.25 eV Å along [0 0 1] and next to nothing across it. The spins keep mostly to one axis, along [0 0 1]. Their component along it makes up 100% of their squared length, with each direction of k weighted by its splitting squared. Rashba's pattern makes up 0% of the spins' squared length, with the same weights.", "Spins at the conduction edge: the band's two branches lie within 1 meV of each other. Near Γ they part by 2αk, with a linear coefficient α of 0.09 eV Å along [0 0 1] and next to nothing across it. The spins point towards the point or away from it, in a radial pattern. Their component along any one axis makes up at most 88% of their squared length, with each direction of k weighted by its splitting squared. Rashba's pattern makes up 0% of the spins' squared length, with the same weights."]}, "run_times": {"this_property": ["r²SCAN single point, 2 runs (24 atoms): 37 s (36 k-points) and 69 s (72 k-points) on 4 vCPUs (AMD EPYC).", "r²SCAN single point with band energies, 2 runs (24 atoms, 50 k-points): 24 s (bands at 7 k-points) and 50 s (bands at 51 k-points) on 16 vCPUs (AMD EPYC).", "r²SCAN single point with band energies (24 atoms, 50 k-points, bands at 3 k-points): 61 s on 4 vCPUs (AMD EPYC).", "r²SCAN+SOC single point with band energies (24 atoms, 36 k-points, with a search for the band edges over many further k-points): 3.3 min on 16 vCPUs (AMD EPYC).", "Together these used 84 vCPU-minutes."]}}